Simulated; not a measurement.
{"formula": "Mg6Se5S", "space_group": "C2/m", "property": "point defect", "of": {"defect": "interstitial H"}, "method": {"name": "HSE06 supercell at one k-point, with the atoms held where r²SCAN left them after a search in PBEsol, and corrected for its size", "program": "VASP 6.6.1, with our DFT code for the band gap and the permittivities, and pydefect 0.10.1 for the correction", "known_error": "This sort of defect wasn't checked systematically, but donors' levels deeper than 0.1 eV were 0.3 eV from measured ones on average, and anion vacancies' 0.5 eV."}, "notes": ["Charges from +1 to −1 were calculated, in a supercell of 48 atoms whose images lie 10.2 Å apart. There, at one mean-value k-point, away from Γ, VASP relaxed eleven defect structures with PBEsol, and then, with r²SCAN, the best at each charge that the defect held. A relaxation stops, often at its first step in the second functional, once it is predicted to gain under 4 meV more in the first or 8 meV in the second, and that gain is counted. One that runs out of steps may have up to 50 meV left. The size correction (after Kumagai and Oba) uses a static permittivity of 17.1 to 17.2 by axis.", "Only its likeliest places were calculated, so a lower one may have been missed. Only the nearest neighbours are listed, so longer bonds may be left out.", "The remaining notes are on the crystal's structure and ground state.", "The gap in r²SCAN is typically 20 to 30% too narrow, by our tests."], "caution": "Some of these results are doubtful; see the notes after them.", "structure": {"cell": {"a": 6.65, "b": 11.519, "c": 6.648, "beta": 109.47}, "sites": [["Mg", "4i", 0.2573, 0, 0.7463], ["Mg", "8j", 0.2447, 0.3375, 0.7469], ["Se", "2a", 0, 0, 0], ["Se", "4g", 0, 0.3331, 0], ["Se", "4h", 0, 0.1669, 0.5], ["S", "2d", 0, 0.5, 0.5]], "relaxed_in": "r²SCAN", "starting_structure": "a calculated one from the Alexandria database"}, "values": {"host_band_gap_eV": 2.78, "stable_charges": null, "transition_levels": [{"charges": "+1/-1", "above_valence_band_eV": null, "below_conduction_band_eV": null}]}, "ground_state": {"method": "r²SCAN", "program": "our DFT code", "energy_above_hull_meV_per_atom": 16, "magnetic_order": "none"}, "notes_on_the_results": {"notes": ["VASP then ran HSE06 on three of the defect's structures and on the perfect cell, with the atoms held. Those are the states that were stable in r²SCAN or might become so, and the hybrid hasn't tested any other charge. The valence-band top is the perfect cell's highest level, moved by r²SCAN's step from its k-point to the true top, and the gap of 2.8 eV is HSE06's by our DFT code.", "As the Fermi level rises through the gap, the defect's charge seems to go from +1 to −1. (+1/−1) isn't settled: at a charge of 0, the study in r²SCAN, with self-interaction taken out, traps its electron, and the hybrid binds it less than that study does, and by under 0.6 eV if at all, on a structure from that study. Whatever that state's energy, the charges +1 and −1 cross 2.21 eV above the valence-band top and 0.57 eV below the conduction-band bottom, so the donor level is at least that deep. The charge of −1 may not be stable at all, since the state at a charge of 0 may lie lower.", "Counting from the valence-band top, the study from r²SCAN's energies, in the same gap, has (+1/0) at 2.13 eV; (0/−1) at 2.32 eV. That study's energy at a charge of 0 isn't plain r²SCAN's, whose self-interaction tends to spread a carrier. The trapped electron's energy is taken from its orbital, as calculated in the same structure without that carrier. Not all of that study's levels are settled.", "At a charge of +1, it has 1 S at 1.39 Å. At a charge of −1, it has 3 Mg at 1.87 to 2.01 Å.", "With self-interaction taken out, the study in r²SCAN traps an electron 0.64 eV from the conduction-band bottom, at a charge of 0. Methods can differ by half an eV or more on such a carrier, even on one structure.", "These further numbers aren't settled. A state at a charge of 0 isn't counted, since a carrier is bound less than in r²SCAN with its self-interaction taken out. If it is counted, then by HSE06's own states, at +1, 0 and −1, the metastable (+1/0) lies 0.02 eV below the conduction-band bottom.", "HSE06 often makes so wide a gap too narrow, by a few tenths of an eV or, in the widest, by over 2 eV, so levels may lie further from one edge or both than is given, and one just inside the true gap may be missed."]}, "run_times": {"this_property": ["Our DFT code, r²SCAN single point (12 atoms, 36 k-points): 6 s on 4 vCPUs (AMD EPYC).", "Our DFT code, HSE06 single point with band energies (12 atoms, 36 k-points, bands at 2 k-points): 66 s on 16 vCPUs (AMD EPYC).", "Our DFT code, r²SCAN single point with band energies (12 atoms, 100 k-points, bands at 4 k-points): 13 s on 4 vCPUs (AMD EPYC).", "Our DFT code, r²SCAN DFPT Γ-point phonons, permittivity and Born charges with their ground state (12 atoms, 4×4×4 k-mesh, further k-points of its own for the field's response): 51 s on 16 vCPUs (AMD EPYC).", "pydefect, finite-size charge corrections, 18 runs: 2 to 3 s each on 4 vCPUs, summing to 37 s.", "Its runs, timed or not, include those on the perfect crystal, and the semilocal search for the defect's structures."]}}